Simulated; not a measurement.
{"formula": "MgZnO2", "space_group": "R-3m", "property": "surface energy and band edges", "of": {"face": "(1 0 -1 7)", "termination": "half a plane of Zn, with O at 0.43 Å beneath it as cut"}, "method": {"name": "r²SCAN on a slab, with HSE06 for the band edges that are marked so", "program": "dft", "known_error": "In our tests on ten faces, ionisation energies were on average 0.4 eV off in HSE06 and 0.8 in r²SCAN, and up to 1.1 and 1.7 too low (MgO), and seven faces' affinities 0.3 and 0.4 eV off on average, and up to 0.9 and 1.2; the surface energy is untested."}, "notes": ["The band edges are the crystal's own, and leave out the face's states in the gap.", "The cut leaves half of one plane on each side, and a face that ends in a whole plane can have very different values.", "The cut breaks 21.4 Zn–O (2.14 Å) and 8.6 Mg–O (2.10 Å) bonds per nm², for the two new faces together.", "The slab is bare and stoichiometric. A learned potential (PET-OMat) chose its cut and starting positions, from which r²SCAN relaxed it, with its middle held. A reconstruction may have been missed.", "The remaining notes are on the crystal's structure and ground state.", "The gap in r²SCAN is typically 20 to 30% too narrow, by our tests."], "structure": {"cell": {"a": 3.001, "c": 14.626}, "sites": [["Mg", "3a", 0, 0, 0], ["Zn", "3b", 0, 0, 0.5], ["O", "6c", 0, 0, 0.2523]], "relaxed_in": "r²SCAN", "starting_structure": "a calculated one from the Alexandria database", "slab": {"atoms": 88, "thickness_A": 17.9, "surface_cell": {"a": 6.0, "b": 7.92, "gamma": 100.9}}}, "values": {"surface_energy_J_per_m2": 1.42, "ionisation_energy_eV": 5.35, "electron_affinity_eV": 1.96, "ionisation_energy_hse06_eV": 6.0, "electron_affinity_hse06_eV": 1.53, "gap_at_face_eV": 2.56, "empty_surface_states_below_conduction_bottom_eV": 0.82, "tensile_surface_stress_averaged_over_directions_N_per_m": 1.4, "outer_atoms_move_out_from_slab_middle_A": {"Zn": -0.17}}, "ground_state": {"method": "r²SCAN", "program": "dft", "energy_above_hull_meV_per_atom": 50, "magnetic_order": "none"}, "run_times": {"this_property": ["The learned potential PET-OMat, first guess at the structure, which DFT may not use (4 atoms): 9 s on 4 vCPUs (Intel Xeon).", "The learned potential PET-OMat, screening and relaxations of candidate slabs, 3 runs (at most 128 atoms): from 19 s (1 face) to 1.7 min (12 faces) on 16 vCPUs, summing to 2.8 min.", "r²SCAN relaxation in a fixed cell, 6 runs (cell with vacuum): from 9 s (28 atoms, 18 k-points, 4 steps) to 34 s (88 atoms, 9 k-points, 4 steps) on 16 vCPUs (AMD EPYC), summing to 1.8 min.", "r²SCAN single point, 7 runs: from 5 s (4 atoms, 256 k-points) to 21 s (28 atoms, 16 k-points, cell with vacuum) on 4 vCPUs (AMD EPYC), summing to 91 s.", "r²SCAN single point, 5 runs (cell with vacuum): from 11 s (40 atoms, 28 k-points) to 41 s (88 atoms, 12 k-points) on 16 vCPUs (AMD EPYC), summing to 94 s.", "r²SCAN single point with band energies, 3 runs (cell with vacuum): from 22 s (40 atoms, 28 k-points, bands at 37 k-points) to 64 s (88 atoms, 12 k-points, bands at 20 k-points) on 16 vCPUs (AMD EPYC), summing to 1.9 min.", "r²SCAN single point with band energies (4 atoms, 196 k-points, bands at 1 k-point): 5 s on 4 vCPUs (AMD EPYC).", "HSE06 single point with band energies (4 atoms, 196 k-points, bands at 2 k-points): 7 s on 16 vCPUs (AMD EPYC).", "HSE06 single point, 3 runs (cell with vacuum): from 95 s (28 atoms, 12 k-points) to 9.1 min (56 atoms, 4 k-points) on 16 vCPUs (AMD EPYC), summing to 12 min.", "Together these used 5.6 vCPU-hours.", "These runs were for 3 cuts of its faces together."]}}